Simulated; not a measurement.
{"formula": "BaNiRuP2", "space_group": "I-4m2", "property": "band gap", "method": {"name": "HSE06, without phonons or spin–orbit coupling", "program": "dft", "known_error": "In our tests HSE06 closed several narrow gaps, of up to 0.3 eV, and an optical one of 0.75 eV. A zero can also be false where the real crystal has a lower symmetry."}, "notes": ["The run keeps the crystal's symmetry, so it could miss a gap that needs orbitals or charges to order.", "An atomic sphere holds only a third to three quarters of a 4d or 5d ion's spin."], "caution": "The crystal's structure or ground state is in some doubt; see the notes after the results.", "values": {"band_gap_eV": 0.0, "sizes_of_the_largest_moments_within_atomic_spheres_μB": {"Ni": 0.47, "Ru": 0.18}}, "structure": {"cell": {"a": 3.872, "c": 12.713}, "sites": [["Ba", "2a", 0, 0, 0], ["Ni", "2c", 0, 0.5, 0.25], ["Ru", "2d", 0, 0.5, 0.75], ["P", "4e", 0, 0, 0.346]], "relaxed_in": "r²SCAN", "starting_structure": "a calculated one from the Alexandria database"}, "ground_state": {"method": "r²SCAN", "program": "dft", "energy_above_hull_meV_per_atom": 37, "band_gap_eV": 0.0, "magnetic_order": "ferromagnetic", "kind_of_order_is_decided_in_this_method": false}, "notes_on_the_results": {"notes": ["Neither spin has a gap at the Fermi level in HSE06.", "The remaining notes are on the crystal's structure and ground state.", "The magnetic order is undecided, since the lowest states are too close to rank with confidence. DFT often gives a metal weak moments that the real one lacks, so this one's may not be real."]}, "run_times": {"this_property": ["HSE06 single point with band energies (5 atoms, 147 k-points, bands at 11 k-points, spin-polarised): 32 s on 16 vCPUs (AMD EPYC)."]}}